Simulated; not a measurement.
{"property": "the formation energy and dipole of a step, from a vicinal face", "crystal": "TiN, in the rock salt structure", "terrace": "N-ended (111)", "step": "the B step (close-packed, with a triangular microfacet)", "vicinal_face": "(221)", "PBEsol_sizes_ang": {"terraces' width": 8.6, "step's period": 2.98, "step's height": 2.43}, "series": ["The B step (close-packed, with a triangular microfacet) on N-ended TiN(111), by the terraces' width", "The B step (close-packed, with a triangular microfacet) between N-ended (111) terraces, on the (221) faces of rock salt crystals, by the crystal"], "method": "Plane-wave PAW DFT in VASP 6.6.1, in r²SCAN+rVV10, PBEsol, RPBE and LDA, with the datasets N and Ti_pv (made for PBE), a cutoff of 500 eV and 0.3 eV of first-order Methfessel–Paxton smearing, from which the energies are extrapolated to none. In rVV10, b is 11.95. PBEsol relaxed the atoms, keeping their symmetry, until no force passed 0.009 eV/Å, with rough real-space projectors and 30 k-points in the whole zone. Each method's energy is a single point on that structure, stretched to the method's own bulk lattice, on 154 k-points in PBEsol and as dense a mesh in the others. Each slab's energy includes a small correction for the truncation of its Ewald sum. The runs have no spin. There is no spin–orbit, zero-point or thermal term. No reconstruction was tried, though some real faces and edges have one.", "definitions": "A vicinal face is a regular staircase of terraces and steps, each one layer high. The step's energy is the face's energy less that of its terraces, for each period or length of step, so it includes the steps' interaction at this spacing. The terraces' part is read from a straight line through the energies of relaxed flat slabs of 3 to 11 layers, whose single points have 1369 k-points, at as many Ti atoms for the area projected on the terrace. That fit, and the mean that gives the terrace's work function, weight the thicker slabs more. The edge can end at different rows of atoms, and 2 such endings are given, from the lowest in PBEsol up. Each is the one that lacks fewest neighbours for its composition, of those in which each of the layer's planes ends in a whole row. Compositions that are off by 1.5 atoms or more in each period weren't tried, nor edges with a singly bonded atom. No edge with partly filled rows or swapped atoms was tried. An edge with more or less N has an energy that depends on the chemical potentials. It's given midway between the limits that the pure elements set at 0 K (with N as N₂ gas), and at each limit, though other compounds may narrow that range. This terrace's planes have each element in turn, and a layer is one of each. Its surface energy is given at the midway potentials too, where its other ending may be the lower. The dipole is the fall in the work function from the flat terrace's, times the face's area for each period of step and the vacuum's permittivity, and is positive with its positive end outward. Each slab was cut from the bulk crystal with a centre of inversion, so that its two faces are alike, and no atom is held. Lengths are in Å, and atoms are listed from the outermost in. Neighbours are those within 2.53 Å as cut. An atom's move and the mean change in its distances to them are from the slab as cut. Its d centre is the mean energy of its filled d states, relative to the Fermi level.", "known_errors": "This method missed our check against 13 measured step energies, some of which are free energies at high temperature. r²SCAN+rVV10's median error was 17% (PBEsol 11%, LDA 14%, RPBE 41%), within our mark of 20%, but only 61% of clearly different pairs came in the right order, where we asked for 80%. Its eight values on Cu, Ag, Pt and Pb were all within 20%, and two on TiN(100) within 31%. On Nb(110) it was five times the measured value, whose surface probably held oxygen. Its dipoles were 28% under the measured one on Cu(111), and 76% under on Pt(111). In PBEsol tests, steps' energies on Cu(111), Cu(100), Ru(0001), Mo(110) and Ir(111) stayed within ±1.5% in slabs 16 to 24 Å thick. Al's were up to 17% higher at 18 Å than at 24 Å with a denser k-mesh and wider smearing, and their dipoles were up to 3.5 times as large, or of the other sign. From 24 to 36 Å, four of Al's then stayed within ±3%, though their dipoles still moved by 10 to 28%. One on Ir(110) varied by ±9% from 18 to 30 Å, one on Pb(100) by ±10% from 18 to 24 Å, and one on Pb(111) by ±13% from 18 to 36 Å. On wide terraces of Cu and Ag, a k-mesh 1.7 times as dense each way moved them by 1 to 3%. Relaxing in each method moved those on Cu, Ru, Mo and TiN(100) by at most 0.5%. None of 13 steps found a lower structure when shaken in a cell twice as long.", "endings": [{"ending": "the first, in which the atom with fewest neighbours is N, with 3, and each period has 0.67 fewer N atoms than the crystal and its terraces would have", "step_energy_meV_per_period": {"r²SCAN+rVV10": -210, "PBEsol": -601, "RPBE": -474, "LDA": -644}, "step_energy_meV_per_ang": {"r²SCAN+rVV10": -70.0, "PBEsol": -201.7, "RPBE": -156.7, "LDA": -217.7}, "agreement": "The methods agree on its sign, and their range is 90% of their mean.", "step_energy_at_the_Ti-rich_limit_meV_per_period": {"r²SCAN+rVV10": -1573, "PBEsol": -1896, "RPBE": -1497, "LDA": -2096}, "step_energy_at_the_N-rich_limit_meV_per_period": {"r²SCAN+rVV10": 1154, "PBEsol": 695, "RPBE": 549, "LDA": 809}, "changes_in_PBEsol's_energy_per_period_in_numerical_checks": {"a slab about 13 Å thick in place of 18": "-21 meV (4%)", "a k-mesh about 1.25 times as coarse each way": "-3 meV (1%)", "the two flat slabs of the nearest thicknesses in place of the line through all": "-3 meV (0%)"}, "trial_with_spin": "In r²SCAN+rVV10, on the relaxation's k-mesh and begun with 1 μB on each transition-metal atom, the thinner slab kept no moment over 0.05 μB.", "vicinal_face's_surface_energy_J_per_m2": {"r²SCAN+rVV10": 3.284, "PBEsol": 3.342, "RPBE": 2.555, "LDA": 3.655}, "vicinal_face's_work_function_eV": {"r²SCAN+rVV10": 4.89, "PBEsol": 4.88, "RPBE": 4.68, "LDA": 5.16}, "step_dipole_debye_per_period": {"r²SCAN+rVV10": 1.645, "PBEsol": 1.524, "RPBE": 1.559, "LDA": 1.496}, "change_in_PBEsol's_dipole_on_the_thinner_slab": "-0.005 debye (0%)", "in_PBEsol": {"missing_neighbours_per_period_beyond_the_terraces'": 0.0, "fall_in_the_step's_energy_by_relaxation_meV_per_period": -1567, "slab": {"face": "(221)", "atoms": {"N": 26, "Ti": 24}, "thickness_in_the_terrace's_layers": 7.2, "cell_ang": [[2.978, 0.0, 0.0], [0.0, 8.933, 0.0], [0.0, 0.0, 29.5]], "upper_face's_atoms_that_lack_neighbours": ["N at 2.23 8.96 23.35; 3 neighbours; moved by +0.00 +0.28 -0.17; bonds -8.6%", "N at 0.74 6.30 22.69; 3 neighbours; moved by +0.00 +0.09 -0.13; bonds -9.4%", "Ti at 2.23 1.75 22.56; 4 neighbours; moved by +0.00 +0.02 -0.26; bonds -6.6%; d centre -3.46 eV", "N at 2.23 3.68 21.99; 4 neighbours; moved by +0.00 -0.04 -0.13; bonds -3.9%"]}}}, {"ending": "the second, in which the atom with fewest neighbours is N, with 2, and each period has 0.33 more N atoms than the crystal and its terraces would have", "step_energy_meV_per_period": {"r²SCAN+rVV10": 2219, "PBEsol": 2263, "RPBE": 1910, "LDA": 2372}, "step_energy_meV_per_ang": {"r²SCAN+rVV10": 740.9, "PBEsol": 760.0, "RPBE": 631.2, "LDA": 802.1}, "agreement": "The methods agree on its sign, and their range is 21% of their mean.", "step_energy_at_the_Ti-rich_limit_meV_per_period": {"r²SCAN+rVV10": 2900, "PBEsol": 2911, "RPBE": 2422, "LDA": 3098}, "step_energy_at_the_N-rich_limit_meV_per_period": {"r²SCAN+rVV10": 1537, "PBEsol": 1615, "RPBE": 1399, "LDA": 1646}, "changes_in_PBEsol's_energy_per_period_in_numerical_checks": {"a slab about 13 Å thick in place of 18": "+2 meV (0%)", "a k-mesh about 1.25 times as coarse each way": "-1 meV (0%)", "the two flat slabs of the nearest thicknesses in place of the line through all": "-4 meV (0%)"}, "trial_with_spin": "In r²SCAN+rVV10, on the relaxation's k-mesh and begun with 1 μB on each transition-metal atom, the thinner slab kept no moment over 0.05 μB.", "vicinal_face's_surface_energy_J_per_m2": {"r²SCAN+rVV10": 4.731, "PBEsol": 5.067, "RPBE": 3.946, "LDA": 5.498}, "vicinal_face's_work_function_eV": {"r²SCAN+rVV10": 7.48, "RPBE": 7.11, "LDA": 7.54}, "step_dipole_debye_per_period": {"r²SCAN+rVV10": -0.207, "RPBE": -0.214, "LDA": -0.162}, "left_out": "That work function and the dipole aren't given in PBEsol, where the runs met their tolerance on the energy before the densities had settled enough for those.", "in_PBEsol": {"missing_neighbours_per_period_beyond_the_terraces'": 2.0, "fall_in_the_step's_energy_by_relaxation_meV_per_period": 153, "slab": {"face": "(221)", "atoms": {"N": 27, "Ti": 23}, "thickness_in_the_terrace's_layers": 6.9, "cell_ang": [[2.978, 0.0, 0.0], [0.0, 8.933, 0.0], [0.0, 0.0, 30.2]], "upper_face's_atoms_that_lack_neighbours": ["N at 0.00 1.31 24.24; 2 neighbours; moved by +0.00 +0.32 +0.02; bonds -14.4%", "N at 1.49 7.76 23.34; 3 neighbours; moved by +0.00 +0.31 -0.19; bonds -9.1%", "N at 0.00 5.14 22.64; 3 neighbours; moved by +0.00 +0.17 -0.18; bonds -9.4%", "N at 1.49 2.51 21.93; 4 neighbours; moved by +0.00 +0.03 -0.19; bonds -4.7%"]}}}], "terrace's_surface_energy_J_per_m2": {"r²SCAN+rVV10": 3.543, "PBEsol": 3.849, "RPBE": 2.943, "LDA": 4.207}, "terrace's_work_function_eV": {"r²SCAN+rVV10": 7.19, "PBEsol": 7.03, "RPBE": 6.82, "LDA": 7.31}, "crystal's_formation_energy_eV_per_formula_unit": {"r²SCAN+rVV10": -4.09, "PBEsol": -3.89, "RPBE": -3.07, "LDA": -4.36}, "bulk_lattices_ang": {"r²SCAN+rVV10": {"a": 4.235}, "PBEsol": {"a": 4.211}, "RPBE": {"a": 4.28}, "LDA": {"a": 4.181}}, "doubts": ["Some of these results are doubtful; see the notes after them."], "notes_on_the_results": {"doubts": ["Of the second ending: The single points leave forces of up to 0.53 eV/Å in r²SCAN+rVV10 and 0.71 eV/Å in RPBE, so relaxing further in those methods would change the energy more than usual. A distance between neighbours changes by 27% as the (221) slab relaxes, so its energy may include a rearrangement that the flat slabs can't make.", "The energy is negative in r²SCAN+rVV10, PBEsol, RPBE and LDA, by which the unreconstructed terrace may be unstable against forming steps."]}, "run_times": ["r²SCAN+rVV10 fit of a bulk lattice, in VASP, 2 runs (2 atoms): 189 to 1,588 s each on 16 vCPUs (AMD EPYC).", "PBEsol fit of a bulk lattice, in VASP, 2 runs (2 atoms): 48 to 453 s each on 16 vCPUs (AMD EPYC).", "RPBE fit of a bulk lattice, in VASP, 2 runs (2 atoms): 60 to 341 s each on 16 vCPUs (AMD EPYC).", "LDA fit of a bulk lattice, in VASP, 2 runs (2 atoms): 68 to 409 s each on 16 vCPUs (AMD EPYC).", "PBEsol relaxation of a slab, in VASP, 4 runs (36 to 50 atoms): 833 to 2,999 s each on 32 vCPUs (AMD EPYC, Intel Xeon).", "r²SCAN+rVV10 single point of a slab, in VASP, 4 runs (36 to 50 atoms): 344 to 3,508 s each on 32 vCPUs (AMD EPYC, Intel Xeon).", "PBEsol relaxation of a slab, in VASP, 9 runs (7 to 23 atoms): 176 to 2,213 s each on 16 vCPUs (AMD EPYC, Intel Xeon).", "r²SCAN+rVV10 single point of a slab, in VASP, 10 runs (7 to 23 atoms): 245 to 2,651 s each on 16 vCPUs (AMD EPYC).", "r²SCAN+rVV10 fit of a bond length, in VASP (2 atoms): 509 s on 16 vCPUs (AMD EPYC).", "PBEsol single point of a slab, in VASP, 6 runs (36 to 50 atoms): 987 to 3,425 s each on 32 vCPUs (AMD EPYC).", "PBEsol single point of a slab, in VASP, 10 runs (7 to 23 atoms): 128 to 1,113 s each on 16 vCPUs (AMD EPYC, Intel Xeon).", "PBEsol fit of a bond length, in VASP (2 atoms): 61 s on 16 vCPUs (AMD EPYC).", "RPBE single point of a slab, in VASP, 2 runs (50 atoms): 1,738 to 2,340 s each on 32 vCPUs (AMD EPYC).", "RPBE single point of a slab, in VASP, 13 runs (7 to 23 atoms): 121 to 1,559 s each on 16 vCPUs (AMD EPYC, Intel Xeon).", "RPBE fit of a bond length, in VASP (2 atoms): 78 s on 16 vCPUs (AMD EPYC).", "LDA single point of a slab, in VASP, 2 runs (50 atoms): 1,937 to 2,144 s each on 32 vCPUs (AMD EPYC).", "LDA single point of a slab, in VASP, 10 runs (7 to 23 atoms): 123 to 1,494 s each on 16 vCPUs (AMD EPYC).", "LDA fit of a bond length, in VASP (2 atoms): 56 s on 16 vCPUs (AMD EPYC)."]}